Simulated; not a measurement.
{"property": "core-level binding energies and their shifts (XPS)", "surface": "α-cristobalite SiO₂(101) with 4.9 single silanols per nm²", "species": "What this step leaves on the surface.", "step": "Co-reactant's ligand exchange, on α-cristobalite SiO₂(101) with 4.9 single silanols per nm²: first ZrCl₄ binds at O–H and loses Cl as HCl; and in this step NH₃ replaces the grafted group's Cl with NH₂, releasing HCl", "equation": "O–ZrCl₃* + NH₃ → O–ZrCl₂(NH₂)* + HCl", "notation": "A star marks what is bound to the surface. The atoms before a grafted atom count the surface's hydrogens that its ligands have taken, and it may be bonded to more.", "molecules": ["ZrCl₄, zirconium tetrachloride", "NH₃, ammonia", "HCl, hydrogen chloride"], "structure_from": "r²SCAN+rVV10 in our DFT code relaxed it, after a search with a learned potential. In that functional the step's energy is +0.88 eV, where a negative one is downhill. That doesn't show that the step occurs, and the product may have lower forms.", "series": ["Core levels after a step on several surfaces: first ZrCl₄ binds at X–H and loses Cl as HCl; and in this step NH₃ replaces the grafted group's Cl with NH₂, releasing HCl, changing the surface", "Core levels after a step on α-cristobalite SiO₂(101) with 4.9 single silanols per nm²: first MCl₄ binds at O–H and loses Cl as HCl; and in this step NH₃ replaces the grafted group's Cl with NH₂, releasing HCl, changing the central atom M", "Core levels after a step on α-cristobalite SiO₂(101) with 4.9 single silanols per nm²: first ZrL₄ binds at O–H and loses L as HL; and in this step NH₃ replaces the grafted group's L with NH₂, releasing HL, changing the ligand L", "Core levels after a step on α-cristobalite SiO₂(101) with 4.9 single silanols per nm²: first ZrCl₄ binds at O–H and loses Cl as HCl; and in this step HY replaces the grafted group's Cl with Y, releasing HCl, changing the molecule HY"], "slab": "The slab was cut from the bulk crystal, with two sheets of tetrahedra. Its lowest layers are held at the bulk's places, and their cut bonds are capped with H. Its top was annealed with the learned potential PET-MAD-S 1.6, and r²SCAN+rVV10 then chose among several forms. Here its cell has 64 O, 32 Si, 17 H, Zr, 2 Cl and N in all, on 1.63 nm², which makes 0.61 of the added species per nm².", "definition": "A binding energy is the energy that takes one electron out of that atom's core shell, with the other electrons relaxed and the nuclei held, as in the main line of an X-ray photoelectron spectrum (XPS). It counts from the clean face's vacuum level, with the substrate's own lines held where they are on the clean face, as spectra are aligned in practice. A measured spectrum counts from the sample's Fermi level, and so lies several eV lower, so it's the distances between the lines here, the substrate's included, that compare with one. A shift is this line less the other, so that a positive one is a higher binding energy. Its initial-state part is the change in the depth of the shell's Kohn–Sham level without a hole, and its final-state part is the rest, which is negative where the hole is better screened. Satellites, multiplets and vibrations are left out.", "method": "Plane-wave PAW DFT in VASP 6.6.1, in r²SCAN, HSE06 and PBEsol, all on that one structure, with a cutoff of 450 eV, real-space projectors, Gaussian smearing of 0.05 eV, the Γ point, and the Coulomb kernel cut off across the vacuum. The PAW files are O, Si_GW, H, Zr_sv, Cl_GW and N_GW. Each energy is the difference of two self-consistent total energies, with and without the hole (ΔSCF). The hole is spherical and has no spin, and the rest of the core is frozen. The runs have no spin. The electron leaves the slab. Our own classical correction turns the thin slab, with a hole in every cell, into a thick solid with one hole. It treats the hole as a charge in a layered dielectric (after Komsa and Pasquarello, Phys. Rev. Lett. 110, 095505, 2013), whose permittivity is the slab's own answer to a field in r²SCAN. With a hole the bands' fillings are held, with few or no empty bands, so VASP's warnings of too few bands and of their order are expected. The energy is minimised until a step gains under 3 meV, or for at most 16 steps (twice, if those still gain over 30), in PBEsol from the ground state's orbitals, and then in each other functional from the last one's. That aims at the state which grows out of the ground state, though where the hole pulls an empty level down, electrons can drift into it. Charges are Bader's, from critic2, and count the hole's own. They're only a rough guide to a shift, since a hole makes its atom's basin swell, and the border between two atoms of one element moves easily. So a species' gain of Bader electrons overstates what the hole draws from the slab, most of all where its atom is bonded to the surface. A bond here is a distance within about 0.4 Å of the sum of two covalent radii.", "scale": "The calculation gives only differences, so each functional is made to match one measured line of each element, which no shift depends on: Zr 3d5/2 at 178.8 eV from the Fermi level in zirconium (as given by the X-Ray Data Booklet), with HSE06 made to match r²SCAN on ZrCl4 gas instead; Cl 2p3/2 at 207.39 eV in HCl gas (as given by Beach, 1985); N 1s at 405.52 eV in NH3 gas (as given by Jana and Herbert, 2023); O 1s at 539.9 eV in H2O gas (as given by Ozaki et al., 2016); Si 2p3/2 at 107.1 eV in SiH4 gas (our estimate from the 107.3 eV that Ozaki et al., 2016 give for Si 2p, which we take for the doublet's centre). ", "known_errors": "Our lab check was on OH, water and small molecules on oxides, half of them on TiO₂. r²SCAN missed 14 measured shifts between two lines of one element in one sample by 0.30 eV on average, or 11% of their mean size (HSE06 by 0.31 eV and PBEsol by 0.29 eV), and by 1.1 at most, and had the right sign in 14 of the 14 of 0.2 eV or more. It missed 4 distances between lines of unlike elements by 0.34 eV on average, or 0.16% (HSE06 by 0.26 eV and PBEsol by 0.53 eV), and by 0.5 at most. That met our own marks. It had no case like this one, with such a species on this sort of substrate, so these values' errors may be larger. A transition metal's own line in a compound is less sure: r²SCAN missed 6 measured shifts of Ti, Cr, Fe and Co between gases by 0.45 eV on average, or 18% (HSE06 by 0.30 eV). The scale of Zr is set in a metallic crystal, and carries over to other materials less well. On such scales r²SCAN's binding energies of gases were off from measurements by -0.1 to +0.1 eV for Sn, -1.2 to -0.3 eV for Ti, -1.1 to -0.3 eV for Cr, +0.3 to +0.4 eV for Fe and +0.2 to +0.9 eV for Co (at most 0.3%), and no other element was tested. A distance between such a line and another element's has that error too, and shifts between like compounds should be surer. On the molecules by which we chose the PAW files, r²SCAN's shifts differed on average from those of all-electron PySCF, whose whole core relaxes, by 0.05 eV for Zr (2%; 4 molecules; 0.05 eV in the final-state part alone), 0.09 eV for Cl (3%; 7 molecules; 0.03 eV in the final-state part alone), 0.04 eV for N (1%; 8 molecules; 0.02 eV in the final-state part alone), 0.03 eV for O (2%; 8 molecules; 0.05 eV in the final-state part alone) and 0.18 eV for Si (7%; 6 molecules; 0.11 eV in the final-state part alone). In tests on a few insulators and semiconductors, a line moved by 0.03 eV on average and 0.16 at most with the holes twice as far apart, at the same coverage (21 holes, in PBEsol); by 0.03 eV on average and 0.10 at most with a thicker slab (9 holes, in PBEsol); by 0.01 eV on average and 0.08 at most with a finer k-mesh (15 holes, in PBEsol); by 0.03 eV on average and 0.13 at most with a cutoff of 600 eV and exact projectors (9 holes, in r²SCAN). Between our thin slabs of one compound, the distance of the substrate's own lines from each other varies by up to about 0.4 eV (0.7 in SrTiO₃). No shift of a surface species from a free molecule was checked against measurements, and such a one also has the error of the face's vacuum level. The lines are for this coverage, and include the field of the species in the other cells. In three PBEsol tests outside metals, a quarter of the coverage moved a line by 0.14 to 0.37 eV, or 14 to 27% of the species' change to the vacuum level. A line also depends on its structure: bonds 0.02 Å shorter moved one molecule's Hf 4f by 0.22 eV.", "substrate": {"about": "Its own lines are of a hole on one atom near the clean slab's middle, which is only 4 Å under its outermost atoms, moved by their initial-state shifts to the mean of that element's atoms there.", "binding_energy_eV": {"Si 2p3/2": {"r²SCAN": 108.64, "HSE06": 108.69, "PBEsol": 108.4}, "O 1s": {"r²SCAN": 537.97, "HSE06": 537.95, "PBEsol": 537.94}}, "electronic_permittivity_in_the_slab's_middle_in_r²SCAN": 2.2, "change_of_the_vacuum_level_from_the_clean_face's_in_r²SCAN_eV": 0.16}, "lines": [{"line": "Zr 3d5/2", "atom": "Zr1", "which_is": "Zr in Cl2H2NZr, bonded to N and 2 Cl, and to 2 O of the surface", "atoms_like_it_with_itself": 1, "bond_lengths_ang": {"N": [2.07], "Cl": [2.35, 2.42], "surface O": [1.94, 2.41]}, "height_over_the_clean_face's_outermost_heavy_atom_ang": 1.3, "binding_energy_eV": {"r²SCAN": 188.2, "HSE06": 188.22, "PBEsol": 187.81}, "shifts": [{"from": "free ZrCl4's Zr bonded to 4 Cl", "eV": {"r²SCAN": -1.15, "HSE06": -1.13, "PBEsol": -1.15}, "initial-state_part_in_r²SCAN_eV": -0.67, "final-state_part_in_r²SCAN_eV": -0.48}], "in_r²SCAN": {"bader_charge_without_and_with_the_hole_e": [2.51, 2.5], "species'_gain_of_bader_electrons_with_the_hole": 0.33, "correction_for_the_hole's_images_already_included_eV": 2.21}}, {"line": "Cl 2p3/2", "atom": "Cl2", "which_is": "Cl in Cl2H2NZr, bonded to Zr", "atoms_like_it_with_itself": 2, "bond_lengths_ang": {"Zr": [2.35]}, "height_over_the_clean_face's_outermost_heavy_atom_ang": 2.9, "binding_energy_eV": {"r²SCAN": 204.68, "HSE06": 204.71, "PBEsol": 204.72}, "shifts": [{"from": "free ZrCl4's Cl bonded to Zr", "eV": {"r²SCAN": -1.31, "HSE06": -1.32, "PBEsol": -1.29}, "initial-state_part_in_r²SCAN_eV": -0.8, "final-state_part_in_r²SCAN_eV": -0.51}], "in_r²SCAN": {"bader_charge_without_and_with_the_hole_e": [-0.61, 0.1], "species'_gain_of_bader_electrons_with_the_hole": 0.16, "range_of_the_like_atoms'_initial-state_shifts_from_this_one_eV": [0.0, 0.14], "correction_for_the_hole's_images_already_included_eV": 2.3}}, {"line": "N 1s", "atom": "N3", "which_is": "N in Cl2H2NZr, bonded to 2 H and Zr", "atoms_like_it_with_itself": 1, "bond_lengths_ang": {"H": [1.01, 1.01], "Zr": [2.07]}, "hydrogen_bonds": ["accepted from O, 1.81 Å from the H"], "height_over_the_clean_face's_outermost_heavy_atom_ang": 1.5, "binding_energy_eV": {"r²SCAN": 403.85, "HSE06": 403.88, "PBEsol": 403.89}, "shifts": [{"from": "free NH3's N bonded to 3 H", "eV": {"r²SCAN": -1.67, "HSE06": -1.64, "PBEsol": -1.63}, "initial-state_part_in_r²SCAN_eV": 0.66, "final-state_part_in_r²SCAN_eV": -2.33}], "in_r²SCAN": {"bader_charge_without_and_with_the_hole_e": [-1.41, -1.29], "species'_gain_of_bader_electrons_with_the_hole": 0.17, "correction_for_the_hole's_images_already_included_eV": 2.21}}, {"line": "O 1s", "atom": "O4", "which_is": "surface O bonded to H and Si, and to Zr of the species", "atoms_like_it_with_itself": 1, "bond_lengths_ang": {"H": [0.97], "Si": [1.67], "species Zr": [2.41]}, "height_over_the_clean_face's_outermost_heavy_atom_ang": 0.0, "binding_energy_eV": {"r²SCAN": 539.48, "HSE06": 539.5, "PBEsol": 539.38}, "shifts": [{"from": "the substrate's own line", "eV": {"r²SCAN": 1.51, "HSE06": 1.55, "PBEsol": 1.44}, "initial-state_part_in_r²SCAN_eV": 1.32, "final-state_part_in_r²SCAN_eV": 0.19}], "in_r²SCAN": {"bader_charge_without_and_with_the_hole_e": [-1.47, null], "correction_for_the_hole's_images_already_included_eV": 2.08}}, {"line": "O 1s", "atom": "O5", "which_is": "surface O bonded to Si, and to Zr of the species", "atoms_like_it_with_itself": 1, "bond_lengths_ang": {"Si": [1.62], "species Zr": [1.94]}, "height_over_the_clean_face's_outermost_heavy_atom_ang": -0.3, "binding_energy_eV": {"r²SCAN": 537.12, "HSE06": 537.1, "PBEsol": 537.14}, "shifts": [{"from": "the substrate's own line", "eV": {"r²SCAN": -0.86, "HSE06": -0.85, "PBEsol": -0.8}, "initial-state_part_in_r²SCAN_eV": -0.15, "final-state_part_in_r²SCAN_eV": -0.71}], "in_r²SCAN": {"bader_charge_without_and_with_the_hole_e": [-1.45, -0.84], "correction_for_the_hole's_images_already_included_eV": 2.09}}], "agreement_of_the_functionals": {"shifts_whose_sign_they_agree_on": 5, "shifts_whose_sign_they_disagree_on": 0, "their_mean_span": "0.05 eV, or 4% of the shifts' mean size"}, "clean_face's_top_atoms'_binding_energies_in_r²SCAN_eV": ["O bonded to H and Si, 0.3 Å deep: 538.52", "O bonded to 2 Si, 1.3 Å deep: 538.13", "O bonded to 2 Si, 1.9 Å deep: 538.04", "O bonded to 2 Si, 2.9 Å deep: 537.98"], "structure": {"about": "In Å, with z along the outward normal. The atoms with lines are numbered, and the rest of the species and the slab's nearest atoms follow.", "cell_ang": [[12.857, 0.0, 0.0], [-2.052, 12.692, 0.0], [0.0, 0.0, 22.0]], "atoms": ["Zr1 0.00 0.00 0.00", "Cl2 -1.70 0.16 1.62", "N3 0.47 2.01 0.17", "O4 2.06 0.03 -1.26", "O5 -1.01 -0.37 -1.62", "Cl 1.22 -1.86 0.94", "H 0.26 2.50 1.03", "H 1.29 2.44 -0.25", "H 2.56 -0.75 -1.00", "Si -1.35 -0.96 -3.08", "Si 2.43 0.71 -2.73", "H -0.91 2.79 -0.73", "O 1.10 1.56 -3.06", "H 1.96 -3.52 -0.91", "O -0.85 0.12 -4.18", "O -0.53 -2.35 -3.24", "O 2.65 -0.47 -3.80", "O 3.71 1.68 -2.61", "O -2.90 -1.32 -3.33", "O -1.65 3.23 -1.22", "O 2.48 -3.32 -1.69", "Si -0.09 1.55 -4.17"]}, "run_times": ["the ground state of a slab in VASP, in PBEsol and then r²SCAN and then HSE06, with its answer to a field (117 atoms): 1,327 s on 16 vCPUs (Intel Xeon).", "a core hole of a slab in VASP, in PBEsol and then r²SCAN and then HSE06, 5 runs (117 atoms): 531 to 798 s each on 16 vCPUs (AMD EPYC, Intel Xeon)."]}